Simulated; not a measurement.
{"formula": "CdGeP2", "space_group": "I-42d", "property": "the electronic and static permittivities, Born charges and optical vibrations at Γ", "method": {"name": "a repeat of the dielectric response, starting from the crystal as relaxed in r²SCAN", "program": "VASP 6.6.1", "run_in": "r²SCAN", "the_first_calculation_was_run_in": "r²SCAN", "as_run": ["VASP calculated the response to a field from finite fields, and the vibrations at Γ from displacements in r²SCAN, for the crystal as our DFT code relaxed it."], "by_quantity": ["birefringence: r²SCAN, of the electrons alone, at long wavelengths; in size", "refractive index: r²SCAN, of the electrons alone, at long wavelengths"], "the_first_calculation_in_general": "Perturbation theory gives the electronic permittivity and, except in most magnets, the Born charges. Where it can't take the ground state's functional, another stands in. Harmonic vibrations give the ions' part. Against measurements, r²SCAN's electronic permittivity was typically 5% off (HSE06's 2%), at worst 31% high or 66% low, and the top frequency 3%. Across 120 crystals, r²SCAN's static permittivity was typically 4% off below 20, and 21% above. Our DFT code gives the electrons' response and force constants. A repeat uses VASP. Our own scripts take slopes where runs give only forces or Berry phases, impose symmetry and sum rules, find the modes, and apply Gonze and Lee's formulas.", "caveats": ["VASP's response to a field is on a fixed k-mesh, and unlike our DFT code's has no test of its own error."]}, "notes": ["VASP calculated the response to a field from finite fields, and the vibrations at Γ from displacements in r²SCAN, for the crystal as our DFT code relaxed it.", "VASP's response to a field is on a fixed k-mesh, and unlike our DFT code's has no test of its own error. We set its finite fields up to 2.5 times as strong as those from which VASP warns of tunnelling."], "structure": {"cell": {"a": 5.76, "c": 10.828}, "sites": [["Cd", "4a", 0, 0, 0], ["Ge", "4b", 0, 0, 0.5], ["P", "8d", 0.2834, 0.25, 0.125]], "relaxed_in": "r²SCAN", "starting_structure": "a measured one from the Crystallography Open Database"}, "values": {"electronic_permittivity": 10.74, "static_permittivity": 13.1, "refractive_index": 3.277, "birefringence": 0.03, "lowest_optical_vibration_at_Γ_in_cm⁻¹": 65, "highest_vibration_at_Γ_without_the_longitudinal_shift_in_cm⁻¹": 384, "highest_vibration_at_Γ_with_the_longitudinal_shift_in_cm⁻¹": 394}, "notes_on_the_results": {"notes": ["Electronic permittivity ε∞, with the ions held: 10.67 in the plane of a and b and 10.87 along c, with a mean of 10.74. Well below the gap and above the vibrations, the mean gives a refractive index of 3.277, and the birefringence is 0.030, with the higher index for a field along c.", "Born charges in e, as means over directions: Cd +2.01 (principal values +1.71, +2.16 and +2.16), Ge +2.28, P −2.15 (principal values −2.36, −2.12 and −1.97).", "Static permittivity, with the ions free and the cell held: 13.2 in the plane of a and b and 13.1 along c, with a mean of 13.1. Of the 2.40 that the ions add to the mean, 0.67 comes from the vibration at 345 cm⁻¹ (kinetic energy 69% P and 29% Ge), 0.56 from that at 286 cm⁻¹ (82% P) and 0.31 from that at 282 cm⁻¹ (86% P and 14% Cd). The lowest vibration that adds 0.1 or more is at 120 cm⁻¹ (52% Ge, 32% Cd and 16% P), and adds 0.18. The polar vibrations' mean frequency, weighted by what each adds and taken over inverse squares, is 250 cm⁻¹. That leaves out those under 120 cm⁻¹, which together add only 0.04.", "Optical vibrations at Γ, without the longitudinal shift, in cm⁻¹: 65* (×2), 84, 89*, 120* (×2), 179* (×2), 222, 282* (×2), 286*, 296, 313, 345* (×2), 350, 364, 372* (×2), 384*. Those marked * are infrared-active. The lowest one's kinetic energy is 79% Cd and 14% P, and the highest one's 81% P and 19% Ge. With the field that a long polar wave brings, the highest frequency in any direction is 394 cm⁻¹."]}, "run_times": {"this_calculation": ["VASP, r²SCAN finite-field permittivity and Born charges with their ground state (8 atoms, 6×6×6 k-mesh): 2.0 h on 16 vCPUs (AMD EPYC).", "VASP, r²SCAN forces in one displaced cell for Γ phonons, 12 runs (8 atoms, 147 k-points): 73 s to 3.0 min each on 16 vCPUs, summing to 22 min.", "Together these used 38 vCPU-hours."]}}